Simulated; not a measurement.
{"formula": "La4Mn5Si4O22", "space_group": "C2/m", "property": "phonon spectrum", "method": {"name": "harmonic phonons by finite displacements in r²SCAN+U", "program": "Our DFT code for the forces and phonopy 4.13 for the interpolation, with our own scripts for the force constants and sums", "known_error": "In our tests of r²SCAN, 11 of 136 crystals with a measured structure had an imaginary mode, and in 7 crystals whose lowest mode was at 20i to 73i cm⁻¹, VASP's lay within 9 cm⁻¹ of it."}, "notes": ["The force constants are from frozen waves at 6 distinct wavevectors, on a superlattice that is at least 11 Å across.", "The LO–TO splitting is from Born charges and ε∞ found by perturbation theory in our DFT code with PBEsol+U, on the crystal as relaxed in PBEsol+U, with a U of 3.9 eV on Mn, so the longitudinal modes and the highest frequency are less sure than the rest.", "The optical frequencies at Γ are without the shift of the longitudinal modes.", "The zone's boundary is listed only where a wave doubles the cell.", "The dispersion's lines are in the reciprocal axes of the conventional cell, and run from Γ up to the wave that doubles the primitive cell. A point with * is interpolated, which is least sure for the lowest branches, and can make a real mode imaginary. At ζ = 0 the longitudinal modes have their shift for that direction. Only the lowest and the highest modes are listed, and … stands for the rest.", "A negative frequency is an imaginary one.", "Wavevectors q are in the reciprocal axes of the conventional cell.", "The remaining notes are on the crystal's structure and ground state.", "In our tests on oxides of divalent Mn or Ni, the gap in r²SCAN with a U was mostly too narrow, by up to 1.8 eV.", "r²SCAN+U can choose the wrong magnetic order, or give one to a crystal that really has none."], "caution": "Some of these results are doubtful; see the notes after them.", "values": {"has_imaginary_modes": true, "most_imaginary_frequency_cm-1": -46, "most_imaginary_at": "q = (1, 0, 0)", "highest_frequency_cm-1": 1127, "optical_frequencies_at_gamma_cm-1": [32, 51, 71, 78, 79, 95, 107, 108, 117, 122, 131, 138, 138, 140, 144, 150, 152, 158, 160, 171, 175, 183, 191, 207, 207, 209, 213, 216, 222, 224, 236, 237, 249, 259, 259, 266, 270, 292, 300, 301, 304, 311, 313, 315, 326, 329, 338, 345, 347, 356, 367, 378, 378, 380, 400, 407, 413, 421, 427, 447, 455, 459, 470, 472, 486, 488, 493, 497, 498, 499, 514, 519, 520, 528, 529, 545, 550, 555, 590, 600, 600, 605, 619, 621, 645, 663, 678, 702, 837, 850, 860, 890, 893, 893, 897, 916, 992, 1017, 1028, 1044, 1084, 1090], "highest_longitudinal_frequency_at_gamma_cm-1": 1127, "frequencies_at_zone_boundary_cm-1": {"q = (1, 0, 0)": [-46, 21, 68, 72, 86, 89, 92, 93, 103, 106, 110, 118, 119, 130, 132, 133, 141, 145, 155, 158, 160, 167, 177, 184, 188, 191, 199, 204, 209, 214, 214, 215, 219, 220, 223, 243, 252, 257, 271, 276, 289, 298, 299, 306, 313, 323, 325, 333, 344, 349, 360, 363, 372, 372, 374, 383, 392, 401, 403, 414, 416, 418, 443, 454, 463, 473, 476, 480, 482, 493, 500, 503, 507, 512, 513, 520, 531, 539, 546, 558, 562, 576, 583, 588, 610, 622, 624, 654, 660, 713, 717, 842, 850, 866, 890, 891, 898, 911, 916, 993, 999, 1028, 1058, 1089, 1116], "q = (1, 0, 1/2)": [-36, -22, 64, 79, 87, 90, 91, 95, 99, 106, 109, 117, 117, 130, 130, 137, 143, 147, 147, 162, 163, 165, 166, 178, 182, 192, 197, 204, 208, 216, 218, 221, 224, 225, 228, 252, 256, 260, 267, 271, 290, 296, 302, 303, 316, 320, 326, 330, 338, 345, 359, 361, 369, 373, 378, 379, 401, 403, 406, 412, 419, 424, 442, 455, 463, 474, 475, 478, 480, 489, 495, 503, 507, 516, 519, 520, 530, 545, 546, 555, 559, 569, 588, 590, 601, 618, 622, 656, 665, 713, 716, 837, 850, 864, 889, 892, 898, 910, 919, 992, 1002, 1033, 1051, 1088, 1117], "q = (0, 0, 1/2)": [24, 35, 42, 55, 67, 75, 86, 90, 92, 96, 103, 113, 113, 122, 131, 133, 139, 140, 151, 158, 167, 168, 174, 178, 193, 194, 197, 202, 210, 214, 216, 224, 226, 233, 241, 256, 259, 266, 270, 279, 282, 292, 302, 305, 313, 313, 321, 328, 331, 335, 350, 359, 360, 365, 365, 382, 390, 400, 410, 411, 416, 443, 448, 455, 458, 469, 470, 482, 488, 498, 499, 505, 511, 513, 520, 524, 525, 529, 552, 558, 560, 588, 599, 602, 605, 621, 645, 653, 667, 679, 702, 850, 856, 860, 890, 893, 897, 908, 913, 992, 1019, 1042, 1052, 1084, 1121], "q = (1/2, 1/2, 1/2)": [71, 78, 79, 83, 91, 96, 97, 98, 103, 112, 117, 123, 131, 141, 145, 157, 158, 163, 166, 171, 175, 183, 186, 192, 197, 200, 208, 213, 213, 215, 217, 226, 230, 238, 243, 245, 251, 253, 271, 279, 280, 285, 294, 313, 318, 319, 320, 326, 331, 338, 341, 348, 349, 357, 376, 382, 388, 406, 418, 423, 440, 454, 456, 461, 466, 470, 472, 477, 489, 495, 497, 502, 507, 523, 529, 534, 538, 540, 542, 550, 552, 574, 595, 606, 615, 634, 639, 643, 664, 672, 699, 830, 847, 870, 891, 899, 917, 920, 943, 995, 1001, 1026, 1040, 1087, 1088], "q = (1/2, 1/2, 0)": [74, 76, 82, 89, 89, 92, 93, 102, 106, 113, 120, 131, 131, 137, 140, 149, 150, 156, 162, 170, 181, 185, 186, 200, 202, 207, 207, 211, 212, 214, 220, 230, 232, 235, 238, 240, 249, 250, 277, 280, 280, 286, 292, 308, 317, 320, 324, 330, 330, 334, 335, 348, 349, 364, 370, 387, 399, 405, 407, 429, 437, 441, 459, 461, 466, 468, 479, 479, 492, 494, 498, 498, 507, 522, 529, 529, 538, 542, 547, 550, 552, 575, 591, 610, 611, 630, 641, 652, 658, 673, 699, 831, 846, 870, 895, 896, 911, 930, 940, 996, 999, 1024, 1041, 1087, 1088]}, "dispersion_cm-1": {"(ζ, 0, 0)": {"ζ = 0": [0, 0, 0, 32, 51, 71, 78, 79, 95, 107, 108, 117, 122, 132, 138, 139, 140, "…", 1017, 1029, 1044, 1084, 1121], "ζ = 1/2*": [-29, 30, 38, 65, 71, 81, 84, 89, 94, 103, 107, 115, 120, 124, 134, "…", 1009, 1026, 1056, 1085, 1118], "ζ = 1": [-46, 21, 68, 72, 86, 89, 92, 93, 103, 106, 110, 118, 119, 130, 132, "…", 999, 1028, 1058, 1089, 1116]}, "(0, ζ, 0)": {"ζ = 0": [0, 0, 0, 32, 71, 77, 79, 86, 99, 107, 108, 117, 122, 131, 138, 140, 141, "…", 1017, 1028, 1044, 1084, 1090], "ζ = 1/2*": [69, 71, 77, 88, 91, 95, 100, 103, 106, 114, 114, 124, 135, 138, 143, "…", 1000, 1024, 1041, 1084, 1090], "ζ = 1": [-46, 21, 68, 72, 86, 89, 92, 93, 103, 106, 110, 118, 119, 130, 132, "…", 999, 1028, 1058, 1089, 1116]}, "(0, 0, ζ)": {"ζ = 0": [0, 0, 0, 32, 51, 71, 79, 80, 95, 107, 108, 121, 122, 133, 138, 139, 140, "…", 1018, 1044, 1050, 1084, 1118], "ζ = 1/4*": [16, 25, 36, 54, 54, 68, 75, 89, 93, 98, 105, 118, 122, 128, 135, "…", 1019, 1043, 1051, 1084, 1120], "ζ = 1/2": [24, 35, 42, 55, 67, 75, 86, 90, 92, 96, 103, 113, 113, 122, 131, 133, "…", 1019, 1042, 1052, 1084, 1121]}}, "density_of_states": {"bin_width_cm-1": 100, "percent_of_modes": [7, 17, 16, 14, 13, 12, 6, 1, 5, 4, 4, 0], "percent_imaginary": 0.2}, "mean_frequency_cm-1": null, "zero_point_energy_meV_per_atom": null, "vibrational_entropy_J_per_K_mol_atoms": null, "isochoric_heat_capacity_J_per_K_mol_atoms": null}, "structure": {"cell": {"a": 14.077, "b": 5.585, "c": 11.708, "beta": 114.3}, "sites": [["La", "4i", 0.2621, 0, 0.2392], ["La", "4i", 0.448, 0, 0.7521], ["Mn", "2a", 0, 0, 0], ["Mn", "4h", 0, 0.2478, 0.5], ["Mn", "4i", 0.2314, 0, 0.499], ["Si", "4i", 0.087, 0, 0.7626], ["Si", "4i", 0.3344, 0, 0.9502], ["O", "4i", 0.0027, 0, 0.82], ["O", "4i", 0.0824, 0, 0.4858], ["O", "4i", 0.2076, 0, 0.8651], ["O", "4i", 0.3637, 0, 0.0973], ["O", "4i", 0.4139, 0, 0.5121], ["O", "8j", 0.074, 0.2453, 0.6795], ["O", "8j", 0.1219, 0.2692, 0.0984], ["O", "8j", 0.2104, 0.2521, 0.3768]], "relaxed_in": "r²SCAN+U (U = 1.7 eV on Mn)", "starting_structure": "a calculated one from the Materials Project"}, "ground_state": {"method": "r²SCAN+U", "program": "our DFT code", "energy_above_hull_meV_per_atom": 0, "magnetic_order": "antiferromagnetic"}, "notes_on_the_results": {"notes": ["There are imaginary modes at 2 of the 6 wavevectors that were calculated. The lowest calculated mode is 46i cm⁻¹ at the zone-boundary point q = (1, 0, 0). It has 63% of its kinetic energy on La and 34% on O, and moves the atoms mostly along b. O moves furthest. So the crystal would distort at 0 K, unless zero-point motion prevents it. Heat can make such a structure stable, which harmonic phonons can't show.", "The sums over the modes don't count as values, since they need every mode to be real. With every imaginary mode, which is 0.2% of all, taken as a real one of the same size, the sums over the zone give a mean frequency of 416 cm⁻¹, a zero-point energy of 77.4 meV per atom, and at 298 K an entropy of 18.1 and a heat capacity of 17.8 J/(K·mol of atoms). The lowest gap in the spectrum runs from 717 to 830 cm⁻¹.", "The forces are those of its calculated antiferromagnetic order at 0 K."]}, "run_times": {"this_property": ["Our DFT code, r²SCAN+U single point, 273 runs (spin-polarised): from 95 s (70 atoms, 60 k-points) to 23 min (140 atoms, 30 k-points) on 16 vCPUs, summing to 36 h.", "Our DFT code, PBEsol+U single point, 3 runs (70 atoms, spin-polarised): from 23 s (12 k-points) to 52 s (60 k-points) on 16 vCPUs, summing to 1.7 min.", "Our DFT code, PBEsol+U search for the lowest filling of the orbitals (70 atoms, 4 k-points, spin-polarised, light settings): 3.1 min on 4 vCPUs (AMD EPYC).", "Our DFT code, PBEsol+U relaxation (70 atoms, 12 k-points, spin-polarised, 9 steps): 69 s on 16 vCPUs (AMD EPYC).", "Our DFT code, PBEsol+U single point with band energies, 2 runs (70 atoms, 60 k-points, spin-polarised): 1.8 min (bands at 32 k-points) and 2.3 min (bands at 49 k-points) on 16 vCPUs.", "Our DFT code, PBEsol+U DFPT permittivity and Born charges with their ground state (70 atoms, 32 k-points, further k-points of its own for the field's response, spin-polarised): 6.4 min on 16 vCPUs (AMD EPYC).", "phonopy, phonon spectrum and thermal properties from given force constants (35 atoms): 53 s on 4 vCPUs (Intel Xeon).", "phonopy, phonon density of states from given force constants (35 atoms): 16 s on 4 vCPUs (Intel Xeon).", "phonopy, phonon dispersion from given force constants (35 atoms): 2 s on 4 vCPUs (AMD EPYC).", "Together these used 586 vCPU-hours."]}}